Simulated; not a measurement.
{"material": "A free film of antipolar orthorhombic (Pbca) Hf0.5Zr0.5O2 with (211) faces, 4 layers of cations thick, at its crystal's own lattice, bare", "series": ["A free film of Hf0.5Zr0.5O2 with faces that come from the fluorite cube's {111}, 4 layers of cations thick, at its crystal's own lattice, bare. What changes is the phase and its face.", "A free film of antipolar orthorhombic (Pbca) Hf0.5Zr0.5O2 with (211) faces, at its crystal's own lattice, bare. What changes is the thickness.", "A free film of a compound in the phase antipolar orthorhombic (Pbca) with (211) faces, 4 layers of cations thick, at its crystal's own lattice, bare. What changes is the compound."], "method": "Plane-wave PAW DFT in VASP 6.6.1, with static nuclei and a 600 eV cutoff, on a neutral periodic film of Zr16Hf16O64 with 14 Å of vacuum and a dipole correction. It was cut from the crystal's r²SCAN+rVV10 structure (indexed on a cell of 10.023, 5.238 and 5.063 Å at 90.0°, 90.0° and 90.0°), with a face of 7.286 × 12.391 Å at 88.9°. Hf and Zr fill alternate planes, which cross the film. Energies are on a 1×1 k-mesh that is shifted off Γ. Levels are on a 2×2 one with Γ, which can miss a band's edge, and so are HSE06's energies, as differences from r²SCAN+rVV10's. One-shot HSE06 is HSE06's energy and levels on r²SCAN+rVV10's orbitals, without self-consistency. There is no vibrational energy, substrate or electrode. The learned potential PET-MAD, with an electrostatic term of ours, relaxed 824 arrangements of a face on 1 cut between the layers of cations, with the inside held, and then 24 whole films. It also relaxed 8 starts made from the forms that like films take at another thickness or strain, in a smaller cell or in a like compound, or from its own with Hf and Zr exchanged. With steps from PET-MAD, r²SCAN+rVV10 relaxed 1 structure. No larger cell was searched, and no other phase unless this film or a like one fell into it. Every atom was free, with no symmetry. The other functionals' values are single points on that structure and on its crystal's. Quantum ESPRESSO's are from its version 7.5, on PseudoDojo's norm-conserving files at 90 Ry. By our own marks, a film keeps its phase if at most a twentieth of its middle layers' bonds break, as few are new, and as vectors they lie within 0.35 Å of the crystal's on average. A bond that moves by over 1.2 Å counts as broken.", "known_errors": ["r²SCAN+rVV10's bare surface energies, as means over Wulff shapes, against 17 measured on oxides, nearly all by calorimetry on powders: 28% off on average (our mark is 25%), and 7 are too large in size; the changes between them are 79% off (mark 50%), and 37 of 49 go the right way. This missed our marks. The measurements disagree too: monoclinic ZrO2 has 3.45 J/m² by its heat of solution (Radha et al., 2009), and 1.93 by that of adsorbing water (Drazin and Castro, 2015).", "r²SCAN+rVV10's shifts of the outer atoms, against 18 from diffraction on TiO2, Al2O3, MgO and ZnO: 64% off on average (our mark is 40%), and 12 are too large in size; 16 of 18 have the right sign. This missed our marks.", "The crystals' ionisation energies in HSE06, one-shot or self-consistent, against 9 from photoemission on oxides and GaN: 7% off on average (our mark is 10%), and 3 are too large in size; the changes between them are 71% off (mark 50%), and 24 of 27 go the right way. This missed our marks.", "A search with twice the effort, from another seed, found a lower form, by over 0.02 J/m², in 0 of 40 bare films that keep their phase. The largest gain was 0.00 J/m², or 0% of their mean surface energy.", "The records give the forms so found, but a film with no such start may have missed as much.", "In PBEsol, Quantum ESPRESSO's energies for each area differ from VASP's by 1.1% on average, in 82 of our bare films.", "On average over the 306 of our bare Hf0.5Zr0.5O2 films that had both, one-shot HSE06 differs from self-consistent HSE06 by 0.2% in the energy for each area, +0.05 eV (+0.6%) in the ionisation energy and +0.13 eV (+2.4%) in the gap."], "thickness_at_the_crystal's_density_nm": 1.18, "r²SCAN+rVV10_phase": "Of the 162 bonds that its middle has as cut, it has broken 0, and it has made 0 new. As vectors they lie 0.09 Å from the crystal's. The coordination there is 6.8. So it keeps its phase.", "energies": {"about": "The film's energy over that of its crystal, for the area of its two faces, so it's their mean.", "surface_energy_J_per_m2": {"r²SCAN+rVV10": 1.557, "r²SCAN": 1.306, "PBEsol": 1.243, "LDA": 1.49, "one-shot HSE06": 1.192, "PBEsol in Quantum ESPRESSO": 1.258, "spread_as_percent_of_the_main_value": 23}, "the_compound's_usual_phase": "monoclinic (P2₁/c)", "the_film's_energy_over_that_phase's_crystal_meV_per_cation": {"r²SCAN+rVV10": 569.7, "r²SCAN": 500.8, "PBEsol": 478.6, "LDA": 551.5, "one-shot HSE06": 474.4}, "its_own_crystal's_part_of_that_meV_per_cation": {"r²SCAN+rVV10": 21.6, "r²SCAN": 40.9, "PBEsol": 40.9, "LDA": 26.8, "one-shot HSE06": 54.8}}, "r²SCAN+rVV10_stress": {"about": "The film's stress beyond its crystal's, as the mean of its two faces. It's positive where a face would shrink, and x is along the cell's first axis.", "surface_stress_N_per_m": {"xx": 3.81, "yy": 3.86, "xy": 0.13}}, "levels_eV": {"the_top's_vacuum_over_the_bottom's": {"r²SCAN+rVV10": -0.03, "r²SCAN": -0.03, "PBEsol": -0.02, "LDA": -0.02}, "about_the_edges": "Against the vacuum beside each face. The film's own edges are its last filled and first empty levels, wherever in the film they lie. The crystal's edges are those of the bulk, placed by the mean potential at the middle layers' cations, so they leave out surface states and confinement.", "the_film's_own_edges": {"r²SCAN+rVV10": {"top": {"ionisation_energy": 7.05, "electron_affinity": 2.95}, "bottom": {"ionisation_energy": 7.08, "electron_affinity": 2.98}, "gap": 4.1}, "one-shot HSE06": {"top": {"ionisation_energy": 7.8, "electron_affinity": 2.49}, "bottom": {"ionisation_energy": 7.83, "electron_affinity": 2.52}, "gap": 5.31}}, "the_crystal's_edges": {"r²SCAN+rVV10": {"top": {"ionisation_energy": 7.48, "electron_affinity": 3.0}, "bottom": {"ionisation_energy": 7.51, "electron_affinity": 3.03}, "gap": 4.48}, "one-shot HSE06": {"top": {"ionisation_energy": 8.23, "electron_affinity": 2.53}, "bottom": {"ionisation_energy": 8.26, "electron_affinity": 2.56}, "gap": 5.7}}}, "r²SCAN+rVV10_structure": {"about": "Coordinations are Hoppe's effective ones, with their weighted bond lengths. An anion's charge is Bader's, with its hydrogens'. A face's anions are those down to 1.2 Å under its outer layer of cations.", "space_group_within_0.05_A": "P1", "its_cut_leaves_two_like_faces": true, "the_crystal": {"coordination": 6.9, "bond_A": 2.141, "bader_charge_e": 2.67, "anions": ["8 O on 3 cations at 2.11 Å, -1.33 e", "8 O on 4 cations at 2.18 Å, -1.34 e"]}, "layers_of_cations_from_the_top": {"coordination": [5.7, 6.8, 6.8, 5.7], "bond_A": [2.118, 2.14, 2.14, 2.118], "bader_charge_e": [2.64, 2.67, 2.67, 2.64]}, "spacings_between_them_A": [2.956, 2.953, 2.955], "their_changes_from_the_crystal's_percent": [0.4, 0.3, 0.3], "each_face's_anions_and_any_foreign_ones_inside": {"top": ["3 O on 2 cations at 1.99 Å, -1.26 e", "8 O on 3 cations at 2.16 Å, -1.34 e", "4 O on 4 cations at 2.18 Å, -1.34 e"], "bottom": ["3 O on 2 cations at 1.99 Å, -1.25 e", "8 O on 3 cations at 2.16 Å, -1.34 e", "4 O on 4 cations at 2.18 Å, -1.34 e"]}, "cell_A": [[7.286, 0.0, 0.0], [0.248, 12.388, 0.0], [0.0, 0.0, 25.2]], "fractional_positions": {"O": "0.9802 0.9137 0.7224; 0.3641 0.8127 0.7147; 0.0904 0.3222 0.7128; 0.2362 0.0952 0.7121; 0.6991 0.5771 0.7071; 0.7290 0.1129 0.7057; 0.2149 0.5959 0.7027; 0.4802 0.3337 0.6870; 0.7269 0.7767 0.6847; 0.4779 0.9930 0.6546; 0.9661 0.4975 0.6513; 0.4608 0.5211 0.6396; 0.9657 0.0317 0.6389; 0.1004 0.7796 0.6376; 0.8331 0.2849 0.6374; 0.2224 0.2000 0.6270; 0.4683 0.7357 0.6074; 0.5815 0.1509 0.5982; 0.8418 0.6473 0.5967; 0.7284 0.9114 0.5961; 0.2040 0.4091 0.5928; 0.2254 0.9390 0.5874; 0.7078 0.4387 0.5807; 0.2071 0.6061 0.5656; 0.9614 0.1584 0.5487; 0.4656 0.3271 0.5370; 0.9591 0.8202 0.5335; 0.9644 0.3554 0.5260; 0.4544 0.8520 0.5244; 0.3356 0.1106 0.5217; 0.5833 0.6160 0.5187; 0.7079 0.0184 0.5124; 0.9526 0.5696 0.4889; 0.0801 0.9749 0.4800; 0.3265 0.4760 0.4789; 0.2122 0.7400 0.4767; 0.6994 0.2360 0.4762; 0.7105 0.7696 0.4669; 0.2024 0.2636 0.4639; 0.6980 0.4333 0.4515; 0.4545 0.9851 0.4339; 0.9609 0.1519 0.4205; 0.4442 0.6502 0.4134; 0.4605 0.1817 0.4094; 0.9377 0.6803 0.4049; 0.8205 0.9400 0.4041; 0.0806 0.4397 0.4016; 0.1928 0.8517 0.3928; 0.4369 0.3874 0.3738; 0.8290 0.3028 0.3636; 0.6992 0.5597 0.3623; 0.2047 0.0698 0.3616; 0.5640 0.8089 0.3611; 0.7024 0.0947 0.3504; 0.1931 0.5961 0.3469; 0.1781 0.2587 0.3141; 0.9318 0.8153 0.3140; 0.4593 0.9943 0.2984; 0.9409 0.4753 0.2953; 0.9620 0.0147 0.2946; 0.4286 0.4959 0.2894; 0.5734 0.2689 0.2867; 0.2976 0.7730 0.2865; 0.6828 0.6701 0.2776", "Hf": "0.4787 0.6826 0.6824; 0.0040 0.1824 0.6822; 0.7618 0.9478 0.6779; 0.2249 0.4386 0.6747; 0.4832 0.0033 0.5687; 0.9782 0.5085 0.5635; 0.2299 0.7711 0.5620; 0.7325 0.2668 0.5605; 0.4683 0.3347 0.4490; 0.9739 0.8316 0.4482; 0.2279 0.0935 0.4453; 0.7151 0.5980 0.4427; 0.9726 0.1551 0.3380; 0.7229 0.9276 0.3283; 0.2016 0.4285 0.3257; 0.4577 0.6635 0.3229", "Zr": "0.2081 0.9239 0.6797; 0.4654 0.1612 0.6763; 0.9441 0.6661 0.6734; 0.6940 0.4354 0.6641; 0.9539 0.9936 0.5579; 0.4390 0.4987 0.5551; 0.6942 0.7587 0.5525; 0.1977 0.2558 0.5521; 0.9325 0.3253 0.4405; 0.6878 0.0823 0.4384; 0.4380 0.8204 0.4383; 0.1835 0.5871 0.4324; 0.4424 0.1528 0.3260; 0.9026 0.6443 0.3211; 0.1873 0.9049 0.3174; 0.6641 0.4087 0.3173"}}, "run_times": ["a search of the faces with the learned potential PET-MAD, 2 runs (96 atoms): 728 to 1,036 s each on 16 vCPUs (AMD EPYC, Intel Xeon).", "relaxations with the learned potential PET-MAD (96 atoms): 101 s on 8 vCPUs (Intel Xeon).", "a film's PBEsol single point in Quantum ESPRESSO (96 atoms): 1,336 s on 16 vCPUs (AMD EPYC).", "a crystal's PBEsol single point in Quantum ESPRESSO (24 atoms): 107 s on 8 vCPUs (Intel Xeon)."]}